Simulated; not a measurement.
{"formula": "Si5O(PO4)6", "space_group": "R-3", "property": "point defect", "of": {"defect": "interstitial Si"}, "method": {"name": "HSE06 supercell at one k-point, with the atoms held where r²SCAN left them after a search in PBEsol, and corrected for its size", "program": "VASP 6.6.1, with our DFT code for the band gap and the permittivities, and pydefect 0.10.1 for the correction"}, "notes": ["Charges from +4 to −4 were calculated, in a supercell of 108 atoms whose images lie 9.3 Å apart. There, at one mean-value k-point, away from Γ, VASP relaxed 30 defect structures with PBEsol, and then, with r²SCAN, the best at each charge that the defect held. A relaxation stops, often at its first step in the second functional, once it is predicted to gain under 4 meV more in the first or 8 meV in the second, and that gain is counted. One that runs out of steps may have up to 50 meV left. The size correction (after Kumagai and Oba) uses a static permittivity of 5.0 to 5.4 by axis.", "Each charge's spin was chosen at a k-point that splits degenerate levels, and in PBEsol unless another came close there, so a higher one may be the true one. Only its likeliest places were calculated, so a lower one may have been missed. Only the nearest neighbours are listed, so longer bonds may be left out.", "The remaining notes are on the crystal's structure and ground state.", "The gap in r²SCAN is typically 20 to 30% too narrow, by our tests."], "caution": "Some of these results are doubtful; see the notes after them.", "values": {"host_band_gap_eV": 7.84, "stable_charges": [4, 2, 0, -1, -2], "transition_levels": [{"charges": "+4/+2", "above_valence_band_eV": 0.44, "below_conduction_band_eV": 7.41}, {"charges": "+2/0", "above_valence_band_eV": 4.05, "below_conduction_band_eV": 3.8}, {"charges": "0/-1", "above_valence_band_eV": 6.03, "below_conduction_band_eV": 1.81}, {"charges": "-1/-2", "above_valence_band_eV": 6.65, "below_conduction_band_eV": 1.19}]}, "structure": {"cell": {"a": 7.868, "c": 24.196}, "sites": [["Si", "3a", 0, 0, 0], ["Si", "6c", 0, 0, 0.1799], ["Si", "6c", 0, 0, 0.4342], ["P", "18f", 0.0191, 0.2856, 0.9075], ["O", "3b", 0, 0, 0.5], ["O", "18f", 0.0206, 0.8188, 0.4101], ["O", "18f", 0.0647, 0.2092, 0.9593], ["O", "18f", 0.0804, 0.8742, 0.7783], ["O", "18f", 0.0828, 0.87, 0.1374]], "relaxed_in": "r²SCAN", "starting_structure": "a calculated one from the Materials Project"}, "ground_state": {"method": "r²SCAN", "program": "our DFT code", "energy_above_hull_meV_per_atom": 0, "magnetic_order": "none"}, "notes_on_the_results": {"notes": ["VASP then ran HSE06 on eight of the defect's structures and on the perfect cell, with the atoms held. Those are the states that were stable in r²SCAN or might become so, and the hybrid hasn't tested any other charge. The valence-band top is the perfect cell's highest level, moved by r²SCAN's step from its k-point to the true top, and the gap of 7.8 eV is HSE06's by our DFT code.", "As the Fermi level rises through the gap, the defect's charge goes from +4 to +2, then 0, then −1, then −2. (+4/+2) lies 0.44 eV above the valence-band top and 7.41 eV below the conduction-band bottom. It takes more than one electron at once (negative U), and there the charge +3 lies 2.58 eV higher. (+2/0) lies 4.05 eV above the valence-band top and 3.80 eV below the conduction-band bottom. It takes more than one electron at once (negative U), and there the charge +1 lies 0.31 eV higher. (0/−1) lies 6.03 eV above the valence-band top and 1.81 eV below the conduction-band bottom. (−1/−2) lies 6.65 eV above the valence-band top and 1.19 eV below the conduction-band bottom.", "Counting from the valence-band top, the study from r²SCAN's energies, in the same gap, has (+4/+2) at 0.46 eV; (+2/0) at 3.98 eV; (0/−1) at 5.99 eV; (−1/−2) at 6.69 eV.", "At a charge of +2, it has 3 O at 1.85 Å. At a charge of 0, it has 1 O at 1.63 Å, and one O atom has moved 1.3 Å off its site. At a charge of +4, it has 5 O at 1.67 to 1.90 Å, and one P atom has moved 1.0 Å off its site. At a charge of −1, with one unpaired electron and 61% of the atoms' spin on two Si, it has 1 O at 1.65 Å, and one O atom has moved 1.5 Å off its site. At a charge of −2, it has 1 O at 1.66 Å, and one O atom has moved 1.5 Å off its site.", "At a charge of +4 at least one starting structure didn't settle, or rearranged the whole cell, and is left out.", "In the study in r²SCAN, the last hole at a charge of +4 is bound hardly more deeply, if at all, than one that traps itself in the perfect crystal, which gains 0.84 eV with its self-interaction avoided. So it may belong or pass to the host, and that charge may not be stable. In the study in r²SCAN, the last electron at a charge of −2 is bound hardly more deeply, if at all, than one that traps itself in the perfect crystal, which gains 1.28 eV with its self-interaction avoided. So it may belong or pass to the host, and that charge may not be stable. HSE06 often makes so wide a gap too narrow, by a few tenths of an eV or, in the widest, by over 2 eV, so levels may lie further from one edge or both than is given, and one just inside the true gap may be missed."], "on_the_method": {"known_error": "This sort of defect wasn't checked systematically, but donors' levels deeper than 0.1 eV were 0.3 eV from measured ones on average, and anion vacancies' 0.5 eV."}}, "run_times": {"this_property": ["Our DFT code, r²SCAN single point (36 atoms, 25 k-points): 10 s on 4 vCPUs (AMD EPYC).", "Our DFT code, HSE06 single point with band energies (36 atoms, 16 k-points, bands at 1 k-point): 66 s on 16 vCPUs (AMD EPYC).", "Our DFT code, r²SCAN single point with band energies (36 atoms, 4×4×4 k-mesh, bands at 4 k-points): 8 s on 16 vCPUs (AMD EPYC).", "Our DFT code, r²SCAN DFPT Γ-point phonons, permittivity and Born charges with their ground state (36 atoms, 25 k-points, further k-points of its own for the field's response): 82 s on 16 vCPUs (AMD EPYC).", "pydefect, finite-size charge corrections, 41 runs: 2 to 3 s each on 4 vCPUs (AMD EPYC), summing to 1.8 min.", "Its runs, timed or not, include those on the perfect crystal, and the semilocal search for the defect's structures."]}}